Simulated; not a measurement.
{"formula": "BaSe", "space_group": "Fm-3m", "property": "relaxed structure and ground state", "method": {"name": "r²SCAN", "program": "VASP 6.6.1", "in_general": "The crystal is relaxed with density functional theory in VASP, a plane-wave PAW code, using r²SCAN, a meta-GGA functional, with spin. DFT starts from a learned potential's guess (PET-MAD or PET-OMat) where that lies near the starting structure, and from the starting structure too where the guess goes far. A few collinear magnetic orders are tried wherever a moment survives, and the relaxation keeps the starting symmetry unless such an order lowers it. All this is at 0 K, for perfectly ordered crystals, without zero-point energy, spin–orbit coupling, a Hubbard U or long-range dispersion forces. VASP gives the energies, forces and stresses, and our own optimiser moves the atoms and the cell, with the stress corrected for the finite cutoff."}, "values": {"volume_Å3_per_atom": 36.71, "density_g_per_cm3": 4.89, "formation_energy_eV_per_atom": -2.388, "cohesive_energy_eV_per_atom": 4.67, "band_gap_eV": 2.39, "least_direct_gap_eV": 2.6, "magnetic_order": "none"}, "structure": {"cell": {"a": 6.647}, "sites": [["Ba", "4a", 0, 0, 0], ["Se", "4b", 0.5, 0.5, 0.5]], "relaxed_in": "r²SCAN", "starting_structure": "a measured one from the Crystallography Open Database", "before_relaxation": {"space_group": "Fm-3m", "cell": {"a": 6.6}, "sites": [["Ba", "4a", 0, 0, 0], ["Se", "4b", 0.5, 0.5, 0.5]]}}, "measured": ["Measured at an unlisted temperature: a = 6.600 Å (Wyckoff, Crystal Structures, volume 1, 1963; COD 9008601). The relaxed volume is 2.1% larger."], "notes_on_the_results": {"notes": ["Relaxed BaSe: space group Fm-3m, 2 atoms in the primitive cell, 36.71 Å³ per atom, 4.89 g/cm³", "Neighbours: Ba has 6 Se at 3.32 Å [BaSe₆ octahedron]. Se has 6 Ba at 3.32 Å.", "Formation energy: −2.388 eV per atom, from bcc Ba (space group Im-3m) and trigonal Se (space group P3_121).", "Magnetism: no moments survive from a start with parallel spins.", "Band gap (r²SCAN): 2.39 eV, indirect, from Γ to X. The least direct gap is 2.60 eV, at X."]}, "run_times": {"this_calculation": ["VASP, r²SCAN single point (2 atoms, 4×4×4 k-mesh, spin-polarised, light settings): 21 s on 4 vCPUs (AMD EPYC).", "The learned potential PET-OMat, finite-difference Hessian to precondition DFT's relaxation, 2 runs (2 atoms): 9 to 11 s each on 4 vCPUs (AMD EPYC).", "VASP, r²SCAN relaxation, 2 runs (2 atoms, 3 steps): 42 s (4×4×4 k-mesh) and 51 s (7×7×7 k-mesh) on 4 vCPUs.", "VASP, r²SCAN single point with band energies (2 atoms, 5×5×5 k-mesh, bands at 71 k-points): 47 s on 4 vCPUs (AMD EPYC).", "Together these used 12 vCPU-minutes."]}}